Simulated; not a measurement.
{"formula": "MgAg5", "space_group": "P-62m", "property": "electric field gradients and quadrupole couplings", "method": {"name": "r²SCAN", "program": "dft", "known_error": "In our tests on 74 crystals, 83 quadrupole couplings of various elements lay typically 10% from the measured ones, and within 25% four times in five, though small ones can be far off."}, "notes": ["The gradients are for atoms at rest. Vzz is the tensor's principal value of largest size. A coupling is the size of eQVzz/h, for the isotope's tabulated quadrupole moment Q (Stone, IAEA, INDC(NDS)-0833, 2021). A site's number counts its element's sites in the structure's order."], "caution": "Some of these results are doubtful; see the notes after them.", "values": {"sites": {"Mg": {"Vzz_1e21_V_per_m2": -0.03}, "Ag1": {"Vzz_1e21_V_per_m2": -1.9, "asymmetry": 0.0}, "Ag2": {"Vzz_1e21_V_per_m2": 1.44, "asymmetry": 0.24}}}, "structure": {"cell": {"a": 5.034, "c": 4.761}, "sites": [["Mg", "1a", 0, 0, 0], ["Ag", "2c", "1/3", "2/3", 0], ["Ag", "3g", 0.3335, 0, 0.5]], "relaxed_in": "r²SCAN", "starting_structure": "a calculated one from the Materials Project"}, "ground_state": {"method": "r²SCAN", "program": "dft", "energy_above_hull_meV_per_atom": 7, "magnetic_order": "none"}, "notes_on_the_results": {"notes": ["At Mg, a coarser mesh of k-points changes the gradient by 36%.", "At Ag1 and Ag2, a coarser mesh of k-points may change the gradient by up to a quarter, or by 0.04 × 10²¹ V/m² where it is small.", "At Mg the asymmetry comes out as 0.00, with Vzz along c, and 25Mg's coupling and highest NQR line as 0.123 and 0.037 MHz. Only Vzz is given as a value, and it shows only that the gradient is near zero, since in a metal so small a one may be mostly the k-mesh's noise.", "The remaining notes are on the crystal's structure and ground state.", "Learned potentials relaxed some other structures of this formula and put them higher, and DFT didn't calculate them, so one may still be lower."]}, "run_times": {"this_property": ["r²SCAN single point with electric field gradients, 2 runs (6 atoms): 15 s (2,366 k-points) and 23 s (4,352 k-points) on 4 vCPUs (AMD EPYC)."]}}